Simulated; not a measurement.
{"formula": "Fe6Rh3N", "space_group": "R-3m", "property": "relaxed structure and formation energy", "method": {"name": "r²SCAN", "program": "dft", "known_error": "On magnetic metals in our tests, it missed measured formation enthalpies by 0.08 eV per atom and volumes by 2% on average. Its competing phases and elements may have used any of our builds. Put on one zero, their energies agreed within 0.13 meV per atom in nine of ten, but about one magnetic run in fifty ended in another state."}, "notes": ["A learned potential took the relaxation's first steps, and DFT finished it. No distortion of lower symmetry was looked for, except any that an order of spins or orbitals brings, so the crystal may be unstable against one.", "The hull is built from a list of measured and predicted phases of these elements, in the same method. Most of those were relaxed by a learned potential and then loosely by DFT, which in a few left the potential's cell as it was.", "In our tests the cohesive energies of 22 transition metals missed by 0.4 eV per atom on average, and a compound carries its elements' errors in proportion.", "The states at the Fermi level are averaged over about 0.1 eV.", "A label such as Fe1 counts that element's sites, in the structure's order.", "The formation energy is relative to ferromagnetic bcc Fe, fcc Rh and N₂ molecules.", "Our list of phases has no other structure of this formula, so none was compared.", "The calculation leaves out spin–orbit coupling, which is strong on Rh, and can change or remove the moments, and with them the order and any gap.", "r²SCAN can give a metal moments that are too large, or that the real one lacks, and can choose the wrong order."], "structure": {"cell": {"a": 8.019, "c": 13.16}, "sites": [["Fe", "18h", 0.1136, 0.8864, 0.0901], ["Fe", "18h", 0.1125, 0.8875, 0.4134], ["Rh", "18h", 0.1126, 0.8874, 0.7466], ["N", "3a", 0, 0, 0], ["N", "3b", 0, 0, 0.5]], "relaxed_in": "r²SCAN", "before_relaxation": {"source": "a calculated one from the Alexandria database", "space_group": "R-3m", "cell": {"a": 7.98, "c": 12.92}, "sites": [["Fe", "18h", 0.1126, 0.8874, 0.0876], ["Fe", "18h", 0.1143, 0.8857, 0.4177], ["Rh", "18h", 0.1128, 0.8872, 0.7472], ["N", "3a", 0, 0, 0], ["N", "3b", 0, 0, 0.5]]}}, "values": {"formation_energy_eV_per_atom": -0.018, "energy_above_hull_meV_per_atom": 182, "cohesive_energy_eV_per_atom": 4.93, "band_gap_eV": 0.0, "states_at_fermi_level_per_eV_per_atom": 0.68, "unenhanced_sommerfeld_coefficient_mJ_per_K2_per_mol_of_atoms": 1.61, "density_g_per_cm3": 8.94, "volume_Å3_per_atom": 12.21, "magnetic_order": "ferromagnetic", "kind_of_order_is_decided_in_this_method": true, "net_moment_μB_per_formula_unit": 20.12, "dimensions_of_bonding": 3, "is_polar": false, "nearest_neighbours_Å": {"Fe–N": 1.93, "Fe–Rh": 2.62}, "neighbours": {"Fe1": "1 N at 1.97 Å, 7 Fe at 2.61 to 2.85 Å and 5 Rh (4 at 2.66 and 1 at 2.69 Å)", "Fe2": "1 N at 1.93 Å, 8 Fe at 2.59 to 2.76 Å and 4 Rh (2 at 2.62 and 2 at 2.66 Å)", "Rh": "9 Fe (2 at 2.62, 6 at 2.66 and 1 at 2.69 Å) and 3 Rh (2 at 2.71 and 1 at 2.73 Å) [anticuboctahedron]", "N1": "6 Fe at 1.97 Å [NFe₆ octahedron]", "N2": "6 Fe at 1.93 Å [NFe₆ octahedron]"}, "lowest_mixture_of_other_formulas": [{"formula": "Fe5Rh3", "space_group": "Cmmm", "share_of_atoms": 0.8, "formation_energy_eV_per_atom": -0.212, "structure_is_from": "Alexandria"}, {"formula": "FeN", "space_group": "F-43m", "share_of_atoms": 0.2, "formation_energy_eV_per_atom": -0.15, "structure_is_from": "the Materials Project"}], "energy_above_that_mixture_meV_per_atom": 182}, "run_times": {"relaxation_and_ground_state": ["The learned potential PET-OMat, first guess at the structure, which DFT may not use (20 atoms): 8 s on 4 vCPUs (AMD EPYC).", "r²SCAN single point, 2 runs (20 atoms): 26 s (175 k-points, light settings) and 35 s (50 k-points, spin-polarised) on 4 vCPUs (Intel Xeon).", "r²SCAN single point, 18 runs (spin-polarised): from 11 s (20 atoms, 175 k-points, light settings) to 2.0 min (20 atoms, 6×6×6 k-mesh, light settings) on 16 vCPUs (Intel Xeon), summing to 13 min.", "r²SCAN relaxation, 5 runs (spin-polarised): from 42 s (20 atoms, 175 k-points, 11 steps) to 2.1 min (40 atoms, 90 k-points, 6 steps) on 16 vCPUs (Intel Xeon), summing to 7.3 min.", "r²SCAN single point with band energies (20 atoms, 400 k-points, bands at 110 k-points, spin-polarised): 55 s on 16 vCPUs (Intel Xeon).", "Together these used 5.7 vCPU-hours."]}}